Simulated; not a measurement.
{"material": "amorphous SiO₂/largely crystalline HfO₂ with an oxide layer of 75% La and 25% Lu", "family": "dipole layers between amorphous silica and largely crystalline hafnia", "design": {"dopant": "Lu", "codopant": "La", "share": 75}, "added_cations_1e14_per_cm2": {"La": 5.44, "Lu": 1.81}, "method": "Learned potentials made this structure. NEP89 quenched the two films, and PET-MAD relaxed them, and then, with every mass set to 25 u, melted the middle of the stack at 5000 K, held it at 3200 K for 4.5 ps, cooled it to 1400 K in 9 ps and then to 100 K, and relaxed it. r²SCAN at 500 eV (PAW, Γ point, dipole correction) then relaxed it for up to 12 steps, towards 0.12 eV/Å. Atoms tagged 0 stayed where the potentials put them, and those tagged 2 moved as one body. The undoped stacks' and crystalline oxides' values were calculated beforehand in the DFT code, with the same PAW files. A threshold shift is the vacuum step of a blank, which is the same stack with a layer of HfO₂, less this stack's.", "check_against_measurements": "This method missed its check: for six elements, differences between mean shifts were 0.32 V off, where 0.25 was allowed and predicting no change gives 0.44. That supports a large change's direction, and not its size. The other quantities are unchecked. No measured shift was compared for Lu.", "limits": "There is no silicon channel, gate metal or fixed charge, and the layer was put at the interface by hand. The potentials have no explicit long-range electrostatics. PET-MAD's energies favour large dipoles more than r²SCAN's do, so it probably exaggerates differences between layers. The slab's free faces can set its gap. The melt's height is fixed by an assumed volume for each oxide, which the added thickness mostly repeats.", "note": "This is one small glass. Its step scatters from glass to glass by 0.6 to 1.2 V, depending on the layer, so only the mean of many is a prediction. A state's shares are as the DFT code divides it among the atoms, and another division would give other shares.", "zero_of_the_shifts": "The blank only adds HfO₂ to HfO₂, which should shift nothing, yet its vacuum step lies 0.26 ± 0.05 V from that of the stack with no layer, for an unknown cause. So the zero of these shifts is unsure by about that much, and those from the blank were mostly more negative than the measured ones.", "threshold_shift_of_all_cells_V": {"mean": -0.518, "standard_error": 0.065, "cells": 128, "mean_from_the_stack_with_no_layer": -0.254}, "r2SCAN": {"vacuum_step_hafnia_less_silica_eV": -1.132, "slab_gap_eV": 3.978, "highest_filled_state_shares": {"O": 0.93, "Si": 0.0, "Hf": 0.03, "La": 0.03, "Lu": 0.01}, "lowest_empty_state_shares": {"O": 0.4, "Si": 0.0, "Hf": 0.6, "La": 0.0, "Lu": 0.0}, "threshold_shift_V": -0.69, "largest_force_left_eV_per_angstrom": 0.243, "dopants": {"La": {"effective_coordination_number": 5.56, "oxygen_bond_angstrom": 2.424, "share_of_its_oxygens_on_Si": 0.41, "share_of_its_oxygens_on_Hf": 0.56}, "Lu": {"effective_coordination_number": 5.23, "oxygen_bond_angstrom": 2.22, "share_of_its_oxygens_on_Si": 0.4, "share_of_its_oxygens_on_Hf": 0.4}}, "Si_O_Si_bridges": 42, "oxygens_on_one_Si": 12, "O_O_bonds": 0}, "structure_from_the_learned_potentials": {"cell_angstrom": [10.5, 10.5, 29.0], "elements": "O O Si O O O O O O Si Si Si Si O O Si O Si O O O Si Si O O Si O O Si O O O O Si O Si Si O O Si O O O O O O O O Si O O O Si O O O O Si Si Si Si O Si Si O O O O O Si O O Hf O O Hf O Hf Hf O O O Hf Hf O O Hf O Hf O Hf O O O Hf O Hf O O O O O Hf O O O O O O O O O O O O O O O O Hf O O Hf Hf O O O Hf O O Hf Hf O O O Hf O O Hf Hf O Hf Hf Hf La O O La La O O La O La La O O Lu Lu O O O O O", "tags": "11001001010010001110111011101010100111100110100101100101011000010011101021212121212121112222221211111221222211121111211111121122221122221221212211111111111111111111", "positions_angstrom": [[0.676, 3.504, 12.304], [4.405, 8.403, 9.773], [0.344, 5.976, 6.068], [9.718, 9.804, 5.256], [3.967, 3.513, 10.409], [4.152, 6.838, 7.755], [7.251, 0.693, 5.141], [9.035, 4.507, 11.302], [0.529, 8.757, 7.375], [5.97, 0.985, 10.677], [0.458, 9.596, 8.747], [3.5, 6.407, 6.328], [7.556, 5.725, 16.324], [6.832, 5.11, 6.618], [0.654, 3.058, 7.799], [5.507, 4.121, 6.486], [6.774, 10.439, 9.648], [0.934, 7.942, 11.084], [8.247, 5.637, 9.052], [6.113, 8.684, 7.76], [9.975, 2.467, 10.029], [5.376, 3.69, 9.622], [8.889, 5.938, 10.524], [4.323, 5.068, 5.871], [0.378, 8.76, 12.38], [3.857, 8.006, 11.222], [2.934, 2.125, 12.488], [5.189, 3.599, 7.994], [0.692, 2.072, 9.061], [5.562, 2.706, 5.614], [7.648, 6.728, 11.311], [8.28, 10.356, 7.344], [6.482, 0.584, 12.131], [6.818, 10.139, 8.027], [4.544, 0.043, 5.224], [3.293, 2.125, 10.888], [1.658, 2.71, 13.358], [3.448, 6.443, 15.418], [9.596, 9.505, 9.651], [5.759, 1.071, 5.778], [3.595, 9.379, 7.375], [3.616, 1.959, 16.31], [6.359, 2.49, 10.125], [9.48, 6.137, 6.997], [0.834, 1.44, 13.974], [8.721, 3.647, 7.348], [3.735, 7.748, 5.366], [1.476, 8.872, 9.816], [0.486, 8.895, 5.741], [9.206, 1.824, 12.339], [10.276, 6.801, 10.639], [1.92, 6.02, 6.545], [4.563, 8.34, 8.179], [8.838, 5.954, 15.41], [1.916, 9.595, 5.296], [3.887, 9.17, 12.305], [0.292, 7.362, 5.171], [6.24, 5.909, 11.586], [6.636, 3.899, 14.105], [8.717, 0.44, 5.872], [3.476, 9.358, 5.746], [0.119, 4.393, 5.589], [10.071, 3.192, 6.583], [9.797, 3.083, 11.519], [9.642, 1.796, 5.871], [0.574, 0.648, 8.371], [4.982, 6.921, 11.922], [2.414, 7.211, 11.379], [5.907, 5.1, 10.223], [8.234, 5.179, 7.485], [8.007, 3.12, 14.172], [5.866, 0.78, 7.374], [6.648, 5.868, 22.333], [10.405, 3.352, 19.126], [4.899, 6.982, 22.042], [4.684, 4.373, 19.618], [6.646, 4.495, 23.805], [1.347, 4.713, 19.626], [1.4, 3.205, 23.433], [10.07, 0.559, 20.21], [3.15, 4.496, 23.804], [6.68, 0.407, 20.19], [8.399, 8.455, 23.429], [9.949, 1.695, 17.846], [1.401, 9.71, 21.846], [4.638, 7.77, 18.993], [6.536, 6.958, 18.707], [8.026, 2.59, 18.651], [3.148, 5.868, 22.33], [3.148, 9.745, 23.805], [10.149, 0.622, 22.329], [10.149, 4.498, 23.806], [3.149, 2.055, 23.859], [6.649, 7.304, 23.858], [1.248, 10.021, 19.767], [1.4, 4.459, 21.849], [0.061, 7.53, 18.102], [8.543, 7.776, 18.324], [9.929, 2.983, 16.217], [10.283, 8.572, 19.854], [6.777, 8.183, 20.342], [8.397, 4.46, 21.85], [8.399, 3.204, 23.432], [2.768, 9.318, 14.985], [10.149, 2.056, 23.857], [3.148, 7.304, 23.855], [4.899, 1.733, 22.042], [10.149, 7.307, 23.857], [1.064, 5.763, 17.855], [6.659, 5.335, 20.108], [4.576, 0.034, 18.033], [8.397, 9.709, 21.845], [10.062, 0.455, 16.104], [10.066, 5.684, 20.137], [8.602, 0.192, 18.111], [1.358, 0.988, 18.266], [8.398, 6.984, 22.041], [3.121, 5.584, 20.244], [5.19, 2.533, 18.814], [3.319, 1.594, 18.206], [1.78, 8.646, 18.35], [5.274, 3.053, 14.207], [6.632, 1.112, 18.118], [6.648, 0.619, 22.332], [6.666, 7.061, 16.604], [2.838, 3.521, 18.799], [10.148, 9.748, 23.798], [1.4, 8.455, 23.429], [4.898, 9.706, 21.848], [1.4, 1.736, 22.042], [8.365, 9.409, 19.729], [8.546, 4.294, 19.585], [4.9, 4.457, 21.847], [6.65, 2.054, 23.858], [6.649, 9.746, 23.804], [4.899, 8.452, 23.431], [5.043, 5.402, 18.015], [8.398, 1.735, 22.041], [3.148, 0.619, 22.333], [9.335, 1.629, 14.547], [1.398, 6.984, 22.04], [5.135, 9.512, 19.787], [10.148, 5.87, 22.333], [4.9, 3.204, 23.431], [8.692, 10.036, 11.627], [0.034, 8.092, 16.186], [7.998, 5.254, 17.853], [4.884, 0.724, 14.514], [7.852, 9.205, 16.115], [8.918, 10.19, 14.02], [4.339, 0.933, 10.572], [4.086, 4.278, 15.98], [2.049, 3.783, 14.499], [3.596, 8.181, 16.99], [0.347, 5.002, 15.673], [1.989, 2.0, 9.99], [6.779, 0.95, 16.13], [0.662, 9.572, 14.67], [4.129, 7.941, 13.994], [6.509, 4.726, 15.553], [6.45, 4.997, 12.903], [3.193, 0.253, 20.171], [6.635, 9.377, 18.207], [5.551, 9.046, 14.993]]}, "structure_after_r2SCAN": {"cell_angstrom": [10.5, 10.5, 29.0], "elements": "O O Si O O O O O O Si Si Si Si O O Si O Si O O O Si Si O O Si O O Si O O O O Si O Si Si O O Si O O O O O O O O Si O O O Si O O O O Si Si Si Si O Si Si O O O O O Si O O Hf O O Hf O Hf Hf O O O Hf Hf O O Hf O Hf O Hf O O O Hf O Hf O O O O O Hf O O O O O O O O O O O O O O O O Hf O O Hf Hf O O O Hf O O Hf Hf O O O Hf O O Hf Hf O Hf Hf Hf La O O La La O O La O La La O O Lu Lu O O O O O", "tags": "11001001010010001110111011101010100111100110100101100101011000010011101021212121212121112222221211111221222211121111211111121122221122221221212211111111111111111111", "positions_angstrom": [[0.51, 3.322, 12.266], [4.402, 8.498, 9.757], [0.344, 5.976, 6.068], [9.718, 9.804, 5.256], [3.985, 3.553, 10.433], [4.152, 6.838, 7.755], [7.251, 0.693, 5.141], [8.968, 4.447, 11.256], [0.529, 8.757, 7.375], [5.963, 1.031, 10.608], [0.458, 9.596, 8.747], [3.5, 6.407, 6.328], [7.52, 5.712, 15.827], [6.832, 5.11, 6.618], [0.654, 3.058, 7.799], [5.507, 4.121, 6.486], [6.772, 10.464, 9.624], [0.976, 7.854, 11.011], [8.251, 5.624, 9.034], [6.113, 8.684, 7.76], [9.887, 2.435, 9.961], [5.372, 3.731, 9.609], [8.926, 5.88, 10.489], [4.323, 5.068, 5.871], [0.413, 8.607, 12.321], [3.839, 8.031, 11.179], [2.874, 2.057, 12.425], [5.189, 3.599, 7.994], [0.649, 2.076, 9.057], [5.562, 2.706, 5.614], [7.707, 6.774, 11.218], [8.28, 10.356, 7.344], [6.414, 0.552, 12.053], [6.818, 10.139, 8.027], [4.544, 0.043, 5.224], [3.271, 2.16, 10.838], [1.516, 2.506, 13.278], [3.505, 6.121, 14.818], [9.58, 9.429, 9.593], [5.759, 1.071, 5.778], [3.595, 9.379, 7.375], [3.489, 1.822, 15.713], [6.374, 2.543, 10.119], [9.48, 6.137, 6.997], [0.743, 1.193, 13.802], [8.721, 3.647, 7.348], [3.735, 7.748, 5.366], [1.485, 8.867, 9.794], [0.486, 8.895, 5.741], [9.019, 1.62, 12.181], [10.34, 6.695, 10.554], [1.92, 6.02, 6.545], [4.563, 8.34, 8.179], [8.592, 6.139, 14.731], [1.916, 9.595, 5.296], [3.82, 9.158, 12.303], [0.292, 7.362, 5.171], [6.274, 5.979, 11.452], [6.79, 3.847, 13.783], [8.717, 0.44, 5.872], [3.476, 9.358, 5.746], [0.119, 4.393, 5.589], [10.071, 3.192, 6.583], [9.626, 2.949, 11.479], [9.642, 1.796, 5.871], [0.574, 0.648, 8.371], [5.053, 7.012, 11.799], [2.463, 7.144, 11.246], [5.9, 5.178, 10.101], [8.234, 5.179, 7.485], [8.305, 3.358, 13.798], [5.866, 0.78, 7.374], [6.525, 5.956, 21.77], [10.284, 3.329, 18.749], [4.776, 7.069, 21.479], [4.589, 4.375, 19.06], [6.524, 4.582, 23.242], [1.282, 4.624, 19.121], [1.277, 3.292, 22.87], [10.032, 0.681, 19.656], [3.027, 4.583, 23.24], [6.522, 0.48, 19.633], [8.276, 8.542, 22.866], [9.862, 1.577, 17.552], [1.278, 9.797, 21.283], [4.366, 7.923, 18.407], [6.191, 7.091, 18.18], [7.897, 2.622, 18.216], [3.025, 5.956, 21.767], [3.025, 9.832, 23.242], [10.026, 0.709, 21.766], [10.026, 4.585, 23.242], [3.026, 2.142, 23.296], [6.526, 7.392, 23.294], [1.127, 9.978, 19.243], [1.277, 4.546, 21.286], [-0.232, 7.308, 17.92], [8.289, 7.672, 17.974], [9.813, 2.808, 15.913], [10.009, 8.653, 19.449], [6.487, 8.226, 19.881], [8.274, 4.547, 21.287], [8.276, 3.292, 22.869], [2.789, 8.912, 14.961], [10.026, 2.144, 23.294], [3.025, 7.391, 23.292], [4.776, 1.82, 21.479], [10.026, 7.395, 23.294], [1.032, 5.64, 17.35], [6.542, 5.372, 19.444], [4.672, 0.259, 17.511], [8.274, 9.796, 21.282], [9.972, 0.269, 15.877], [10.015, 5.787, 19.553], [8.42, 0.162, 17.737], [1.305, 0.879, 17.726], [8.275, 7.071, 21.478], [3.012, 5.628, 19.673], [5.132, 2.713, 18.007], [3.218, 1.57, 17.618], [1.541, 8.362, 18.187], [5.514, 2.866, 13.727], [6.591, 1.165, 17.528], [6.525, 0.706, 21.769], [6.514, 6.939, 16.142], [2.748, 3.391, 18.454], [10.025, 9.835, 23.235], [1.277, 8.542, 22.866], [4.775, 9.794, 21.285], [1.277, 1.823, 21.479], [8.102, 9.366, 19.256], [8.457, 4.324, 19.013], [4.777, 4.544, 21.284], [6.527, 2.142, 23.295], [6.526, 9.833, 23.241], [4.776, 8.54, 22.868], [4.73, 5.506, 17.489], [8.276, 1.823, 21.478], [3.025, 0.706, 21.77], [9.06, 1.441, 14.406], [1.275, 7.072, 21.477], [4.94, 9.632, 19.207], [10.025, 5.957, 21.77], [4.777, 3.291, 22.868], [8.554, 9.755, 11.547], [-0.03, 7.887, 15.98], [8.361, 5.202, 17.169], [4.898, 0.581, 13.964], [7.917, 9.016, 15.718], [8.956, 9.946, 13.779], [4.33, 0.979, 10.491], [4.116, 4.052, 15.4], [1.87, 3.634, 14.376], [2.912, 7.293, 16.754], [-0.036, 4.856, 15.181], [1.963, 2.069, 9.954], [7.197, 1.089, 15.541], [0.698, 9.467, 14.492], [4.346, 7.844, 13.936], [6.551, 4.507, 15.3], [6.441, 5.06, 12.745], [3.091, 0.275, 19.59], [6.474, 9.295, 17.688], [5.89, 9.113, 14.466]]}, "run_times": ["melt and quench of 2 cells with the learned potential PET-MAD, 64 runs (164 atoms): 2,238 to 6,788 s each on 4 vCPUs (AMD EPYC, Intel Xeon).", "r²SCAN relaxation, 128 runs (164 atoms): 142 to 1,430 s each on 16 vCPUs (AMD EPYC, Intel Xeon).", "HSE06 single point, 4 runs (164 atoms): 454 to 847 s each on 16 vCPUs (AMD EPYC, Intel Xeon)."]}